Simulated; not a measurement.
{"formula": "BaH2P2O6·2H2O", "space_group": "C222_1", "property": "effective masses", "method": {"name": "r²SCAN without spin–orbit coupling or phonons, as the bare bands' conductivity masses, averaged over each edge's carriers at 300 K", "program": "The DFT code and BoltzTraP2 26.3.1", "known_error": "In our tests against HSE06 with spin–orbit coupling, r²SCAN's mean masses were 8% off for the electrons of 12 semiconductors and 13% off for the holes of nine, which were mostly too light."}, "notes": ["A carrier's mass is the harmonic mean over directions.", "The distance to the next band is the least at one k-point, among the states within 0.1 eV of the edge.", "Values are capped at 50 mₑ. A heavier mass is only rough, and the interpolation's noise can make it far too light.", "Coordinates of k are in the reciprocal axes of the conventional cell.", "The remaining notes are on the crystal's structure and ground state.", "The gap in r²SCAN is typically 20 to 30% too narrow, by our tests."], "values": {"electron_mass_mₑ": 0.96, "electron_masses_by_direction_mₑ": {"along b": 0.73, "along c": 1.0, "along a": 1.3}, "electron_density_of_states_mass_mₑ": 0.99, "effective_density_of_conduction_states_at_300_K_per_cm3": 2.5e+19, "conduction_bottom_at": "Γ", "distance_to_the_next_conduction_band_eV": 0.23, "hole_mass_mₑ": 2.9, "hole_masses_by_direction_mₑ": {"along a": 0.99, "along b": 41, "along c": "over 50"}, "hole_density_of_states_mass_mₑ": 11, "effective_density_of_valence_states_at_300_K_per_cm3": 9.4e+20, "valence_top_at": "zone-boundary point k = (0.5, 0.5, 0)", "distance_to_the_next_valence_band_eV": 0.0}, "structure": {"cell": {"a": 6.174, "b": 9.141, "c": 12.957}, "sites": [["Ba", "4a", 0.0887, 0, 0], ["H", "8c", 0.0417, 0.3465, 0.9343], ["H", "8c", 0.0735, 0.3576, 0.0507], ["H", "8c", 0.2477, 0.2583, 0.755], ["P", "8c", 0.1764, 0.476, 0.2429], ["O", "8c", 0.0184, 0.3104, 0.5014], ["O", "8c", 0.2315, 0.4787, 0.1292], ["O", "8c", 0.2446, 0.1033, 0.1921], ["O", "8c", 0.2389, 0.1655, 0.7993]], "relaxed_in": "r²SCAN", "starting_structure": "a calculated one from the Open Quantum Materials Database"}, "ground_state": {"method": "r²SCAN", "program": "dft", "energy_above_hull_meV_per_atom": 49, "magnetic_order": "none"}, "notes_on_the_results": {"notes": ["Holes, whose edge lies at the zone-boundary point k = (0.5, 0.5, 0): 0.99 mₑ along a, 41.4 along b and 73 along c, with a harmonic mean of 2.87. Their density-of-states mass, with all bands and valleys, is 11.2 mₑ. At the edge's own wavevector, the next band lies 0.03 eV lower. Among the states within 0.1 eV of the edge, that vertical distance falls to zero."]}, "run_times": {"this_property": ["r²SCAN single point with band energies, 6 runs (34 atoms, 24 k-points): from 12 s (bands at 16 k-points) to 61 s (bands at 254 k-points) on 16 vCPUs (Intel Xeon), summing to 4.2 min.", "BoltzTraP2, band interpolation and Boltzmann transport (34 atoms, 5 bands, 446 irreducible k-points): 11 s on 4 vCPUs (AMD EPYC).", "Together these used 68 vCPU-minutes."]}}